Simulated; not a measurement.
{"formula": "LaYRu2Zn", "space_group": "Imm2", "property": "electric field gradients and quadrupole couplings", "method": {"name": "r²SCAN", "program": "dft", "known_error": "In our tests on 74 crystals, 83 quadrupole couplings of various elements lay typically 10% from the measured ones, and within 25% four times in five, though small ones can be far off."}, "notes": ["The gradients are for atoms at rest. Vzz is the tensor's principal value of largest size. A coupling is the size of eQVzz/h, for the isotope's tabulated quadrupole moment Q (Stone, IAEA, INDC(NDS)-0833, 2021)."], "caution": "Some of these results are doubtful; see the notes after them.", "structure": {"cell": {"a": 4.326, "b": 5.707, "c": 8.359}, "sites": [["La", "2a", 0, 0, 0], ["Y", "2a", 0, 0, 0.4199], ["Ru", "4d", 0, 0.2704, 0.72], ["Zn", "2b", 0, 0.5, 0.2065]], "relaxed_in": "r²SCAN", "starting_structure": "a calculated one from the Open Quantum Materials Database"}, "values": {"sites": {"La": {"Vzz_1e21_V_per_m2": 5.65, "asymmetry": 0.73, "Vzz_axis": "along b", "isotope": "139La", "quadrupole_coupling_size_MHz": 28.2, "highest_NQR_line_MHz": 5.69}, "Y": {"Vzz_1e21_V_per_m2": 6.45, "asymmetry": 0.87}, "Ru": {"Vzz_1e21_V_per_m2": -9.41, "asymmetry": 0.46, "isotope": "101Ru", "quadrupole_coupling_size_MHz": 105, "highest_NQR_line_MHz": 30.2}, "Zn": {"Vzz_1e21_V_per_m2": 9.23, "asymmetry": 0.57, "isotope": "67Zn", "quadrupole_coupling_size_MHz": 27.2, "highest_NQR_line_MHz": 7.74}}}, "ground_state": {"method": "r²SCAN", "program": "dft", "energy_above_hull_meV_per_atom": 66, "magnetic_order": "none"}, "notes_on_the_results": {"notes": ["At Y, Ru and Zn, a coarser mesh of k-points may change the gradient by up to a quarter, or by 0.04 × 10²¹ V/m² where it is small.", "Where the asymmetry is near 1, Vzz's sign and axis say little."]}, "run_times": {"this_property": ["r²SCAN single point with electric field gradients (5 atoms, 4,000 k-points): 25 s on 16 vCPUs (AMD EPYC).", "r²SCAN single point with electric field gradients (5 atoms, 1,944 k-points): 49 s on 4 vCPUs (AMD EPYC).", "Together these used 9.9 vCPU-minutes."]}}